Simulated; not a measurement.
{"formula": "Ca4MgAl2Si3O14", "space_group": "P1", "property": "Seebeck coefficient against doping and temperature", "of": {"carriers": "holes"}, "method": {"name": "Boltzmann equation at a constant relaxation time, on r²SCAN's bands with spin–orbit coupling", "program": "The DFT code and BoltzTraP2 26.3.1", "known_error": "In our only tests with gaps over 1 eV in r²SCAN, on three oxides and TiCoSb, whose gaps reach 2.2 eV, it fell short of all 14 measured coefficients, typically by a third."}, "notes": ["BoltzTraP2 interpolated the bands from 248 k-points that symmetry leaves distinct, and misses further points near the edges by about 1 meV.", "Each mass is that of one parabolic band with as many holes and the same conductivity or Seebeck coefficient.", "While one sign of carrier conducts, the coefficient depends on how the relaxation time changes with energy, and not on its length. The second set of values has scattering in proportion to the density of states, which in doped crystals missed measurements by more, nearly always falling short, and sometimes had the wrong sign.", "The highest power factor is sought among the dopings of 10¹⁷ to 10²¹ per cm³ that give the coefficient the carriers' own sign, and leave the Fermi level within 0.5 eV of the gap.", "Doping only moves the Fermi level in the static crystal's bands, which is crude at 10²¹ per cm³. Phonon drag and polarons are left out, and whether the crystal can be so doped or so heated isn't calculated.", "The remaining notes are on the crystal's structure and ground state.", "The gap in r²SCAN is typically 20 to 30% too narrow, by our tests."], "caution": "Some of these results are doubtful; see the notes after them.", "values": {"net_doping_per_cm3": [1e+18, 1e+19, 1e+20, 1e+21], "seebeck_coefficient_microvolt_per_K": {"300 K": [718, 519, 320, 108], "600 K": [744, 545, 346, 137], "900 K": [766, 567, 368, 165]}, "seebeck_coefficient_with_scattering_by_density_of_states_microvolt_per_K": {"300 K": [746, 547, 348, 133], "600 K": [756, 557, 357, 142], "900 K": [762, 564, 364, 155]}, "seebeck_coefficient_by_axis_microvolt_per_K": {"best conducting": {"300 K": [719, 520, 320, 108], "600 K": [743, 544, 345, 136], "900 K": [762, 564, 365, 161]}, "second": {"300 K": [630, 431, 230, 24], "600 K": [824, 627, 440, 323], "900 K": [960, 762, 565, 370]}, "third": {"300 K": [648, 450, 251, 68], "600 K": [818, 620, 422, 265], "900 K": [912, 715, 519, 338]}}, "conductivity_over_relaxation_time_1e18_per_ohm_m_s": {"300 K": [0.0052, 0.052, 0.51, 4.9], "600 K": [0.0044, 0.044, 0.44, 4.0], "900 K": [0.0035, 0.035, 0.35, 3.1]}, "conductivity_over_relaxation_time_by_axis_1e18_per_ohm_m_s": {"best conducting": {"300 K": [0.015, 0.15, 1.5, 15], "600 K": [0.013, 0.13, 1.3, 12], "900 K": [0.01, 0.1, 1.0, 9.2]}, "second": {"300 K": [0.00011, 0.0011, 0.01, 0.042], "600 K": [7e-05, 0.0007, 0.0069, 0.071], "900 K": [0.00012, 0.0012, 0.012, 0.14]}, "third": {"300 K": [6.8e-05, 0.00067, 0.0063, 0.033], "600 K": [5.6e-05, 0.00056, 0.0055, 0.05], "900 K": [7.6e-05, 0.00076, 0.0076, 0.082]}}, "fermi_level_below_the_valence_band_top_eV": {"300 K": [-0.17, -0.11, -0.05, 0.03], "600 K": [-0.37, -0.25, -0.13, 0.01], "900 K": [-0.58, -0.41, -0.23, -0.03]}, "conductivity_mass_in_electron_masses": {"300 K": [5.5, 5.5, 5.5, 5.8], "600 K": [6.4, 6.4, 6.4, 7.0], "900 K": [8.0, 8.0, 8.1, 9.0]}, "seebeck_mass_in_electron_masses": {"300 K": [5.7, 5.7, 5.5, 3.9], "600 K": [3.5, 3.5, 3.4, 2.7], "900 K": [2.7, 2.7, 2.7, 2.3]}, "highest_power_factor_over_relaxation_time_1e10_W_per_m_K2_s": {"300 K": 7.8, "600 K": 8.7, "900 K": 8.9}, "doping_at_that_power_factor_per_cm3": {"300 K": 4e+20, "600 K": 5e+20, "900 K": 7e+20}, "seebeck_coefficient_at_that_power_factor_microvolt_per_K": {"300 K": 189, "600 K": 195, "900 K": 196}, "gap_of_these_bands_eV": 5.01}, "structure": {"cell": {"a": 5.023, "b": 7.742, "c": 7.777, "alpha": 90.12, "beta": 89.68, "gamma": 89.62}, "sites": [["Ca", "1a", 0, 0, 0], ["Ca", "1a", 0.0238, 0.3421, 0.332], ["Ca", "1a", 0.0233, 0.849, 0.5247], ["Ca", "1a", 0.0347, 0.5292, 0.8442], ["Mg", "1a", 0.5222, 0.1776, 0.6641], ["Al", "1a", 0.5291, 0.6765, 0.1741], ["Al", "1a", 0.5688, 0.8137, 0.8133], ["Si", "1a", 0.4626, 0.0313, 0.3042], ["Si", "1a", 0.4741, 0.3224, 0.0303], ["Si", "1a", 0.585, 0.5349, 0.5222], ["O", "1a", 0.2275, 0.8096, 0.8139], ["O", "1a", 0.266, 0.5389, 0.5169], ["O", "1a", 0.3056, 0.0904, 0.477], ["O", "1a", 0.3316, 0.2924, 0.8483], ["O", "1a", 0.3312, 0.4989, 0.1093], ["O", "1a", 0.3242, 0.8483, 0.2467], ["O", "1a", 0.3469, 0.168, 0.1556], ["O", "1a", 0.7083, 0.6628, 0.6683], ["O", "1a", 0.7283, 0.6058, 0.3442], ["O", "1a", 0.7257, 0.7455, 0.0046], ["O", "1a", 0.7294, 0.3513, 0.5545], ["O", "1a", 0.7383, 0.9995, 0.7567], ["O", "1a", 0.7804, 0.0276, 0.3053], ["O", "1a", 0.792, 0.3239, 0.039]], "relaxed_in": "r²SCAN", "starting_structure": "a calculated one from the Materials Project"}, "ground_state": {"method": "r²SCAN", "program": "dft", "energy_above_hull_meV_per_atom": 35, "magnetic_order": "none"}, "notes_on_the_results": {"notes": ["The holes are so heavy that they may hop rather than move in bands, which the calculation assumes.", "The bands have a gap of 5.01 eV, against a gap of 5.01 eV without spin–orbit coupling.", "Within 0.3 eV of their top, the valence bands have maxima at the zone-boundary point k = (0.5, 0, 0) (one valley) and at the zone-boundary point k = (0.5, 0.5, 0.5) (one valley, 0.21 eV lower). Here k is in the reciprocal axes of the conventional cell. Valleys with a barrier of under 15 meV between them count as one.", "The values without an axis are for grains of all orientations side by side. In so low a symmetry the axes are the conductivity's principal ones, which are found anew at each doping and temperature. It can conduct under 5% as well along the second and along the third as it does at best, so the coefficient there is of little use."]}, "run_times": {"this_property": ["r²SCAN+SOC single point with band energies, 3 runs (24 atoms, 36 k-points): from 62 s (bands at 68 k-points) to 1.8 min (bands at 149 k-points) on 16 vCPUs (AMD EPYC), summing to 3.9 min.", "BoltzTraP2, band interpolation and Boltzmann transport (24 atoms, 30 bands, 248 irreducible k-points): 9 s on 4 vCPUs (Intel Xeon).", "BoltzTraP2, band interpolation and search for valleys (24 atoms, 30 bands, 248 irreducible k-points): 3 s on 4 vCPUs (Intel Xeon).", "Together these used 63 vCPU-minutes."]}}